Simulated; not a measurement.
{"formula": "PbLu2S4", "space_group": "Pnma", "property": "elastic stiffness", "method": {"name": "r²SCAN, from the stresses under strains of about 1% with the atoms relaxed, at 0 K", "program": "dft", "known_error": "In our tests of r²SCAN on semiconductors and insulators without moments, the bulk modulus was typically 6% from the measured one (167 crystals), and the shear modulus 4%, mostly too high (57)."}, "notes": ["The constants are the independent ones, in Voigt's notation, with x along a and y in the plane of a and b.", "The first three moduli are a polycrystal's, as Hill's means of Reuss's and Voigt's bounds, and they give the sound speeds and the Debye temperature. The hydrostatic bulk modulus is a single crystal's, in the limit of zero pressure. The minimum conductivity is Cahill's estimate of what vibrations alone would carry in the same solid fully disordered, at high temperature, and isn't the crystal's.", "An elastically stable crystal can still have unstable vibrations.", "The values leave out spin–orbit coupling.", "The remaining notes are on the crystal's structure and ground state.", "The gap in r²SCAN is typically 20 to 30% too narrow, by our tests.", "With spin–orbit coupling a gap in r²SCAN is usually too narrow, so it needn't be nearer the real one than the gap without."], "caution": "The crystal's structure or ground state is in some doubt; see the notes after the results.", "structure": {"cell": {"a": 12.059, "b": 3.889, "c": 14.047}, "sites": [["Pb", "4c", 0.2525, 0.25, 0.1675], ["Lu", "4c", 0.0605, 0.25, 0.3858], ["Lu", "4c", 0.0859, 0.25, 0.9044], ["S", "4c", 0.0883, 0.25, 0.5732], ["S", "4c", 0.2973, 0.25, 0.8353], ["S", "4c", 0.3766, 0.25, 0.5323], ["S", "4c", 0.461, 0.25, 0.2827]], "relaxed_in": "r²SCAN", "starting_structure": "a calculated one from the Materials Project"}, "values": {"bulk_modulus_GPa": 64.8, "shear_modulus_GPa": 34.0, "young_modulus_GPa": 86.9, "poisson_ratio": 0.28, "elastically_stable": true, "elastic_constants_GPa": {"C11": 86.9, "C12": 33.6, "C13": 45.2, "C22": 130, "C23": 47.8, "C33": 127, "C44": 41.8, "C55": 29.6, "C66": 29.7}, "density_g_per_cm3": 6.91, "hydrostatic_bulk_modulus_GPa": 63.3, "bulk_modulus_bounds_GPa": [63.3, 66.3], "shear_modulus_bounds_GPa": [33.4, 34.7], "universal_anisotropy_index": 0.24, "bulk_over_shear_modulus": 1.9, "young_moduli_along_x_y_z_GPa": [68.3, 108, 95.1], "linear_compressibilities_along_x_y_z_per_TPa": [8.06, 4.37, 3.37], "longitudinal_sound_speed_km_per_s": 3.99, "transverse_sound_speed_km_per_s": 2.22, "mean_sound_speed_km_per_s": 2.47, "debye_temperature_K": 257, "minimum_lattice_thermal_conductivity_W_per_m_K": 0.57}, "measured": ["Measured on Lu2PbS4 (phase not stated): density 6.964 g/cm³ (orthorhombic, X-ray density)."], "ground_state": {"method": "r²SCAN", "program": "dft", "energy_above_hull_meV_per_atom": 0, "magnetic_order": "none"}, "notes_on_the_results": {"notes": ["The remaining notes are on the crystal's structure and ground state.", "The ground state's band edges weren't searched for again with spin–orbit coupling, so its gap with that may be too wide."]}, "run_times": {"this_property": ["r²SCAN relaxation in a fixed cell for the elastic constants, 7 runs (28 atoms, 32 k-points): from 1.8 min (3 steps) to 2.6 min (6 steps) on 4 vCPUs, summing to 15 min."]}}